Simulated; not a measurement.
{"formula": "SiC", "space_group": "P6_3mc", "property": "point defect", "of": {"defect": "Al on Si's site", "site": ["Si", "2a", 0, 0, 0]}, "method": {"name": "HSE06 supercell at one k-point, with the atoms relaxed from where r²SCAN left them after a search in PBEsol, and corrected for its size", "program": "VASP 6.6.1, with our DFT code for the band gap and the permittivities, and pydefect 0.10.1 for the correction", "known_error": "Only two deep acceptors' levels were checked, which were 0.06 and 0.13 eV deeper than measured; it binds localised holes less deeply than our study in r²SCAN, by up to 2 eV in the widest gaps; those tests had no relaxation in the hybrid."}, "notes": ["Only the nearest neighbours are listed, so longer bonds may be left out. An element's sites are numbered in the order in which the structure lists them.", "The remaining notes are on the crystal's structure and ground state.", "The gap in r²SCAN is typically 20 to 30% too narrow, by our tests."], "caution": "Some of these results are doubtful; see the notes after them.", "values": {"host_band_gap_eV": 2.92, "stable_charges": [0, -1], "further_charges_may_be_stable": true, "transition_levels": [{"charges": "0/-1", "above_valence_band_eV": 0.43, "below_conduction_band_eV": 2.49}], "capture_of_a_carrier": {"charge_before": 0, "captures": "electron", "zero_phonon_line_eV": 2.49, "relaxation_energy_eV": 0.32, "mean_phonon_energy_meV": 87, "huang_rhys_factor": 3.7, "classical_barrier_to_nonradiative_capture_eV": 3.64, "emission_peak_if_radiative_eV": 2.17, "emission_width_at_300_K_eV": 0.41}}, "measured": ["Measured on SiC (6H, P63mc): defect level above the valence band 0.23 eV (for Al, acceptor).", "Measured on SiC (6H, P63mc): defect level above the valence band 200 meV (for Al, acceptor, Si site).", "Measured on SiC (6H, P63mc): defect level above the valence band 0.19 eV (for Al, acceptor, DLTS).", "Measured on SiC (6H, P63mc): defect level above the valence band 200 meV (for Al, acceptor, shallowest level).", "Measured on SiC (6H, P63mc): defect level above the valence band 0.249 eV (for Al, acceptor, one of several levels listed)."], "structure": {"cell": {"a": 3.078, "c": 15.106}, "sites": [["Si", "2a", 0, 0, 0], ["Si", "2b", "1/3", "2/3", 0.1668], ["Si", "2b", "1/3", "2/3", 0.8333], ["C", "2a", 0, 0, 0.3746], ["C", "2b", "1/3", "2/3", 0.0418], ["C", "2b", "1/3", "2/3", 0.7083]], "relaxed_in": "r²SCAN", "starting_structure": "a measured one from the Crystallography Open Database"}, "ground_state": {"method": "r²SCAN", "program": "our DFT code", "energy_above_hull_meV_per_atom": 0, "magnetic_order": "none"}, "notes_on_the_results": {"notes": ["Charges from +1 to −1 were calculated, in a supercell of 108 atoms whose images lie 9.2 Å apart. There, at one mean-value k-point, away from Γ, VASP relaxed 24 defect structures with PBEsol, and then, with r²SCAN, the best at each charge that the defect held. A relaxation stops, often at its first step in the second functional, once it is predicted to gain under 4 meV more in the first or 8 meV in the second, and that gain is counted. One that runs out of steps may have up to 50 meV left. The size correction (after Kumagai and Oba) uses a static permittivity of 9.8 to 10.2 by axis. Each of three sites of Si had its own search through the charges. The numbers here are for the site Si1, on which the defect costs least in r²SCAN, to within 0.05 eV, at a charge of 0.", "VASP then relaxed the perfect cell and four of the defect's structures in HSE06, on the same lattice. The perfect cell's atoms hardly moved. The valence-band top is the perfect cell's highest level, moved by r²SCAN's step from its k-point to the true top, and the gap of 2.9 eV is HSE06's by our DFT code.", "With r²SCAN, VASP also ran the states that are stable or nearly so in a larger supercell, of 228 atoms whose images lie 13.4 Å apart, but at a charge of 0, a carrier that was held in the first cell didn't stay localised there. So they all keep the first cell's energies, of which that state's is less sure than usual.", "As the Fermi level rises through the gap, the defect's charge goes from 0 to −1. (0/−1) lies 0.43 eV above the valence-band top and 2.49 eV below the conduction-band bottom. No positive state was found to be stable in the gap (but no starting structure put a second hole into the first one's distortion).", "Counting from the valence-band top, the study from r²SCAN's energies, in the same gap, has (0/−1) at 0.52 eV. That study's energy at a charge of 0 isn't plain r²SCAN's, whose self-interaction tends to spread a carrier. The trapped hole's energy is taken from its orbital, as calculated in the same structure without that carrier. Not all of that study's levels are settled.", "At a charge of −1, it has 4 C at 1.97 Å, where Si had 4 C at 1.89 Å. At a charge of 0, with one unpaired electron, it has 4 C at 1.95 to 2.07 Å, where Si had 4 C at 1.89 Å.", "The defect's own relaxation in HSE06 gained 0.05 eV at 0 and 0.00 eV at −1. With self-interaction taken out, the study in r²SCAN traps a hole 0.52 eV from the valence-band top, at a charge of 0. Methods can differ by half an eV or more on such a carrier, even on one structure.", "At a charge of 0 the defect can capture an electron from the conduction-band bottom, which frees 2.49 eV. The atoms then move, by 0.6 amu^½ Å in mass-weighted distance, and give 0.32 eV to phonons, so the emission peaks at 2.17 eV. Of that relaxation, 0.08 eV is the correction for the cell's size, mostly for the ions' polarisation beyond it. The motion and its forces are only those within the cell. By the forces that set off that motion, the phonons' mean energy is 87 meV, and so the Huang–Rhys factor is 3.7. That makes the band 0.40 eV wide at half its height in the cold, and 0.41 eV at 300 K. The two states' parabolas cross 3.6 eV up, which is the classical barrier to capture without light. Any error in HSE06's gap passes into these energies. Stiff modes rule the phonons' mean energy, so the Huang–Rhys factor is a lower bound. In our one test, HSE06 put the emission of C in GaN 0.6 eV too low.", "The levels on the other sites are only for information, and are from r²SCAN's energies, counted from HSE06's valence-band top. On Si3 it costs 0.03 eV more in mid-gap, and has (0/−1) at 0.57 eV. On Si2 it costs 0.04 eV more in mid-gap, and has (0/−1) at 0.58 eV.", "These further numbers aren't settled. A state at a charge of +1 isn't counted, since a carrier is held only weakly or loosely, and a distortion that wasn't calculated might trap it. If it is counted, then by HSE06's own states, at +1, 0 and −1, the uncounted state at a charge of +1 misses being stable by 0.19 eV. The energy of so spread a hole depends on the cell. At its one k-point, the perfect crystal's highest filled level lies 0.24 eV below the valence-band top, and the hole gains up to 0.12 eV by exchange with itself.", "HSE06 often makes so wide a gap too narrow, by a few tenths of an eV or, in the widest, by over 2 eV, so levels may lie further from one edge or both than is given, and one just inside the true gap may be missed.", "The remaining notes are on the crystal's structure and ground state.", "One structure of this formula that might lie lower, SiC (a second form in space group R3m, with 98 atoms in its primitive cell), went uncalculated, so the energy above the hull may be too low."]}, "run_times": {"this_property": ["Our DFT code, r²SCAN single point (12 atoms, 128 k-points): 3 s on 4 vCPUs (AMD EPYC).", "Our DFT code, HSE06 single point (12 atoms, 128 k-points): 12 s on 16 vCPUs (AMD EPYC).", "Our DFT code, r²SCAN single point with band energies (12 atoms, 200 k-points, bands at 4 k-points): 6 s on 4 vCPUs (AMD EPYC).", "Our DFT code, r²SCAN DFPT Γ-point phonons, permittivity and Born charges with their ground state (12 atoms, 128 k-points, 128-point k-mesh for the density and further k-points of its own for the field's response): 23 s on 16 vCPUs (AMD EPYC).", "pydefect, finite-size charge corrections, 41 runs: 2 to 7 s each on 4 vCPUs, summing to 2.4 min.", "Its runs, timed or not, include those on the perfect crystal, and the semilocal search for the defect's structures."]}}